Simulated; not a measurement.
{"series": "Core levels after adsorption of EtOH on bare silicides and aluminides", "what_changes": "the compound", "about": "These values are gathered from the members' own records, and the series may have further members that aren't given here. A pair of members is compared in the methods that have both. The methods disagree on it if two put it in opposite orders, each by more than any stated margin, and it's otherwise too close to tell if one is within that margin. Signs are counted likewise. A percentage is null where the mean size is within the margin. Agreement between methods doesn't show that they're right.", "quantities": [{"quantity": "O 1s binding energy from the Fermi level, in eV", "methods_and_checks": ["Plane-wave PAW DFT in VASP 6.6.1, as the difference of total energies with and without a core hole, corrected on a surface for the hole's periodic images. Each functional takes the same structure, which r²SCAN+rVV10 in our DFT code relaxed, mostly from a learned potential's proposal. Each element's binding energies are tied to one measured line, so the functionals' agreement on their size shows little, and it's their changes between members that test them. The runs have a frozen core, and on our test molecules r²SCAN's 2p shifts of Al, Si, P and S were on average 6 to 7% larger than all-electron PySCF's, by up to 0.6 eV, and some metals' were off by as large a share or more. A small shift whose initial- and final-state parts nearly cancel can be off by a larger one. A member with unlike atoms of an element gives the sort that its note names. Unless the quantity names an element, that atom can be of another element from one member to the next, as the one that binds comes first. Outside metals each face has its own zero, its vacuum level, so a change of binding energy between faces includes that of their potentials, and spectra wouldn't show it as it stands. Members can differ in their site and coverage, and their own records have the known errors."], "members": [{"member": "bare C54-TiSi₂(001)", "note": "1s of O in EtOH, bonded to H and C, and to Ti of the surface; its sort is unchecked against measurements", "r²SCAN": 534.17, "RPBE": 534.04, "PBEsol": 534.09}, {"member": "bare CoSi₂(111), ending in a Si–Co–Si trilayer", "note": "1s of O in EtOH, bonded to H and C, and to Si of the surface; its sort is unchecked against measurements", "r²SCAN": 534.15, "RPBE": 534.1, "PBEsol": 534.14}, {"member": "bare NiSi(010), in the setting Pnma, whose b is the shortest axis", "note": "1s of O in EtOH, bonded to H and C, and to Si of the surface; its sort is unchecked against measurements", "r²SCAN": 533.88, "RPBE": 533.83, "PBEsol": 533.89}, {"member": "bare NiAl(110)", "note": "1s of O in EtOH, bonded to H and C, and to Al of the surface; its sort is unchecked against measurements", "r²SCAN": 533.9, "RPBE": 533.84, "PBEsol": 533.89}], "agreement": {"margin": 0.1, "all methods": {"on_each_member's_sign": {"agree": 4, "disagree": 0}, "on_each_pair's_order": {"agree": 4, "disagree": 0, "too_close_to_tell": 2}}, "RPBE against r²SCAN": {"on_each_member's_sign": {"agree": 4, "disagree": 0}, "on_each_pair's_order": {"agree": 4, "disagree": 0, "too_close_to_tell": 2}, "mean_difference": -0.0725, "mean_absolute_difference_as_percent_of_the_mean_size": 0.0, "mean_absolute_difference_in_changes_between_members_as_percent_of_their_mean_size": 22.3}, "PBEsol against r²SCAN": {"on_each_member's_sign": {"agree": 4, "disagree": 0}, "on_each_pair's_order": {"agree": 4, "disagree": 0, "too_close_to_tell": 2}, "mean_difference": -0.0225, "mean_absolute_difference_as_percent_of_the_mean_size": 0.0, "mean_absolute_difference_in_changes_between_members_as_percent_of_their_mean_size": 24.1}}}, {"quantity": "shift from free EtOH's O bonded to H and C, in eV", "methods_and_checks": ["Plane-wave PAW DFT in VASP 6.6.1, as the difference of total energies with and without a core hole, corrected on a surface for the hole's periodic images. Each functional takes the same structure, which r²SCAN+rVV10 in our DFT code relaxed, mostly from a learned potential's proposal. Each element's binding energies are tied to one measured line, so the functionals' agreement on their size shows little, and it's their changes between members that test them. The runs have a frozen core, and on our test molecules r²SCAN's 2p shifts of Al, Si, P and S were on average 6 to 7% larger than all-electron PySCF's, by up to 0.6 eV, and some metals' were off by as large a share or more. A small shift whose initial- and final-state parts nearly cancel can be off by a larger one. A member with unlike atoms of an element gives the sort that its note names. Unless the quantity names an element, that atom can be of another element from one member to the next, as the one that binds comes first. Outside metals each face has its own zero, its vacuum level, so a change of binding energy between faces includes that of their potentials, and spectra wouldn't show it as it stands. Members can differ in their site and coverage, and their own records have the known errors."], "members": [{"member": "bare C54-TiSi₂(001)", "note": "1s of O in EtOH, bonded to H and C, and to Ti of the surface; counted from free EtOH's O bonded to H and C; its sort is unchecked against measurements", "r²SCAN": -0.83, "RPBE": -1.03, "PBEsol": -0.89}, {"member": "bare CoSi₂(111), ending in a Si–Co–Si trilayer", "note": "1s of O in EtOH, bonded to H and C, and to Si of the surface; counted from free EtOH's O bonded to H and C; its sort is unchecked against measurements", "r²SCAN": 0.68, "RPBE": 0.43, "PBEsol": 0.51}, {"member": "bare NiSi(010), in the setting Pnma, whose b is the shortest axis", "note": "1s of O in EtOH, bonded to H and C, and to Si of the surface; counted from free EtOH's O bonded to H and C; its sort is unchecked against measurements", "r²SCAN": -0.16, "RPBE": -0.37, "PBEsol": -0.21}, {"member": "bare NiAl(110)", "note": "1s of O in EtOH, bonded to H and C, and to Al of the surface; counted from free EtOH's O bonded to H and C; its sort is unchecked against measurements", "r²SCAN": -0.03, "RPBE": -0.28, "PBEsol": -0.13}], "agreement": {"margin": 0.1, "all methods": {"on_each_member's_sign": {"agree": 3, "disagree": 0, "too_close_to_tell": 1}, "on_each_pair's_order": {"agree": 5, "disagree": 0, "too_close_to_tell": 1}}, "RPBE against r²SCAN": {"on_each_member's_sign": {"agree": 3, "disagree": 0, "too_close_to_tell": 1}, "on_each_pair's_order": {"agree": 5, "disagree": 0, "too_close_to_tell": 1}, "mean_difference": -0.228, "mean_absolute_difference_as_percent_of_the_mean_size": 53.5, "mean_absolute_difference_in_changes_between_members_as_percent_of_their_mean_size": 4.1}, "PBEsol against r²SCAN": {"on_each_member's_sign": {"agree": 3, "disagree": 0, "too_close_to_tell": 1}, "on_each_pair's_order": {"agree": 5, "disagree": 0, "too_close_to_tell": 1}, "mean_difference": -0.095, "mean_absolute_difference_as_percent_of_the_mean_size": 22.4, "mean_absolute_difference_in_changes_between_members_as_percent_of_their_mean_size": 8.6}}}, {"quantity": "C 1s binding energy from the Fermi level, in eV", "methods_and_checks": ["Plane-wave PAW DFT in VASP 6.6.1, as the difference of total energies with and without a core hole, corrected on a surface for the hole's periodic images. Each functional takes the same structure, which r²SCAN+rVV10 in our DFT code relaxed, mostly from a learned potential's proposal. Each element's binding energies are tied to one measured line, so the functionals' agreement on their size shows little, and it's their changes between members that test them. The runs have a frozen core, and on our test molecules r²SCAN's 2p shifts of Al, Si, P and S were on average 6 to 7% larger than all-electron PySCF's, by up to 0.6 eV, and some metals' were off by as large a share or more. A small shift whose initial- and final-state parts nearly cancel can be off by a larger one. A member with unlike atoms of an element gives the sort that its note names. Unless the quantity names an element, that atom can be of another element from one member to the next, as the one that binds comes first. Outside metals each face has its own zero, its vacuum level, so a change of binding energy between faces includes that of their potentials, and spectra wouldn't show it as it stands. Members can differ in their site and coverage, and their own records have the known errors."], "members": [{"member": "bare C54-TiSi₂(001)", "note": "1s of C in EtOH, bonded to 2 H, O and C; its sort is unchecked against measurements", "r²SCAN": 287.52, "RPBE": 287.37, "PBEsol": 287.32}, {"member": "bare CoSi₂(111), ending in a Si–Co–Si trilayer", "note": "1s of C in EtOH, bonded to 2 H, O and C; its sort is unchecked against measurements", "r²SCAN": 286.86, "RPBE": 286.78, "PBEsol": 286.76}, {"member": "bare NiSi(010), in the setting Pnma, whose b is the shortest axis", "note": "1s of C in EtOH, bonded to 2 H, O and C; its sort is unchecked against measurements", "r²SCAN": 287.08, "RPBE": 286.98, "PBEsol": 286.95}, {"member": "bare NiAl(110)", "note": "1s of C in EtOH, bonded to 2 H, O and C; its own record has a doubt; its sort is unchecked against measurements. With a hole in every cell the work function is under 2 eV, so the species probably draws too many electrons.", "r²SCAN": 287.02, "RPBE": 286.93, "PBEsol": 286.91}], "agreement": {"margin": 0.1, "all methods": {"on_each_member's_sign": {"agree": 4, "disagree": 0}, "on_each_pair's_order": {"agree": 5, "disagree": 0, "too_close_to_tell": 1}}, "RPBE against r²SCAN": {"on_each_member's_sign": {"agree": 4, "disagree": 0}, "on_each_pair's_order": {"agree": 5, "disagree": 0, "too_close_to_tell": 1}, "mean_difference": -0.105, "mean_absolute_difference_as_percent_of_the_mean_size": 0.0, "mean_absolute_difference_in_changes_between_members_as_percent_of_their_mean_size": 10.8}, "PBEsol against r²SCAN": {"on_each_member's_sign": {"agree": 4, "disagree": 0}, "on_each_pair's_order": {"agree": 5, "disagree": 0, "too_close_to_tell": 1}, "mean_difference": -0.135, "mean_absolute_difference_as_percent_of_the_mean_size": 0.0, "mean_absolute_difference_in_changes_between_members_as_percent_of_their_mean_size": 15.7}}}, {"quantity": "shift from free EtOH's C bonded to 2 H, O and C, in eV", "methods_and_checks": ["Plane-wave PAW DFT in VASP 6.6.1, as the difference of total energies with and without a core hole, corrected on a surface for the hole's periodic images. Each functional takes the same structure, which r²SCAN+rVV10 in our DFT code relaxed, mostly from a learned potential's proposal. Each element's binding energies are tied to one measured line, so the functionals' agreement on their size shows little, and it's their changes between members that test them. The runs have a frozen core, and on our test molecules r²SCAN's 2p shifts of Al, Si, P and S were on average 6 to 7% larger than all-electron PySCF's, by up to 0.6 eV, and some metals' were off by as large a share or more. A small shift whose initial- and final-state parts nearly cancel can be off by a larger one. A member with unlike atoms of an element gives the sort that its note names. Unless the quantity names an element, that atom can be of another element from one member to the next, as the one that binds comes first. Outside metals each face has its own zero, its vacuum level, so a change of binding energy between faces includes that of their potentials, and spectra wouldn't show it as it stands. Members can differ in their site and coverage, and their own records have the known errors."], "members": [{"member": "bare C54-TiSi₂(001)", "note": "1s of C in EtOH, bonded to 2 H, O and C; counted from free EtOH's C bonded to 2 H, O and C; its sort is unchecked against measurements", "r²SCAN": -1.06, "RPBE": -1.23, "PBEsol": -1.19}, {"member": "bare CoSi₂(111), ending in a Si–Co–Si trilayer", "note": "1s of C in EtOH, bonded to 2 H, O and C; counted from free EtOH's C bonded to 2 H, O and C; its sort is unchecked against measurements", "r²SCAN": -0.19, "RPBE": -0.42, "PBEsol": -0.4}, {"member": "bare NiSi(010), in the setting Pnma, whose b is the shortest axis", "note": "1s of C in EtOH, bonded to 2 H, O and C; counted from free EtOH's C bonded to 2 H, O and C; its sort is unchecked against measurements", "r²SCAN": -0.55, "RPBE": -0.74, "PBEsol": -0.68}, {"member": "bare NiAl(110)", "note": "1s of C in EtOH, bonded to 2 H, O and C; counted from free EtOH's C bonded to 2 H, O and C; its own record has a doubt; its sort is unchecked against measurements. With a hole in every cell the work function is under 2 eV, so the species probably draws too many electrons.", "r²SCAN": -0.49, "RPBE": -0.71, "PBEsol": -0.64}], "agreement": {"margin": 0.1, "all methods": {"on_each_member's_sign": {"agree": 4, "disagree": 0}, "on_each_pair's_order": {"agree": 5, "disagree": 0, "too_close_to_tell": 1}}, "RPBE against r²SCAN": {"on_each_member's_sign": {"agree": 4, "disagree": 0}, "on_each_pair's_order": {"agree": 5, "disagree": 0, "too_close_to_tell": 1}, "mean_difference": -0.202, "mean_absolute_difference_as_percent_of_the_mean_size": 35.4, "mean_absolute_difference_in_changes_between_members_as_percent_of_their_mean_size": 7.9}, "PBEsol against r²SCAN": {"on_each_member's_sign": {"agree": 4, "disagree": 0}, "on_each_pair's_order": {"agree": 5, "disagree": 0, "too_close_to_tell": 1}, "mean_difference": -0.155, "mean_absolute_difference_as_percent_of_the_mean_size": 27.1, "mean_absolute_difference_in_changes_between_members_as_percent_of_their_mean_size": 9.7}}}, {"quantity": "shift from free EtOH's C bonded to 3 H and C, in eV", "methods_and_checks": ["Plane-wave PAW DFT in VASP 6.6.1, as the difference of total energies with and without a core hole, corrected on a surface for the hole's periodic images. Each functional takes the same structure, which r²SCAN+rVV10 in our DFT code relaxed, mostly from a learned potential's proposal. Each element's binding energies are tied to one measured line, so the functionals' agreement on their size shows little, and it's their changes between members that test them. The runs have a frozen core, and on our test molecules r²SCAN's 2p shifts of Al, Si, P and S were on average 6 to 7% larger than all-electron PySCF's, by up to 0.6 eV, and some metals' were off by as large a share or more. A small shift whose initial- and final-state parts nearly cancel can be off by a larger one. A member with unlike atoms of an element gives the sort that its note names. Unless the quantity names an element, that atom can be of another element from one member to the next, as the one that binds comes first. Outside metals each face has its own zero, its vacuum level, so a change of binding energy between faces includes that of their potentials, and spectra wouldn't show it as it stands. Members can differ in their site and coverage, and their own records have the known errors."], "members": [{"member": "bare C54-TiSi₂(001)", "note": "1s of C in EtOH, bonded to 3 H and C; counted from free EtOH's C bonded to 3 H and C; its own record has a doubt; its sort is unchecked against measurements. With a hole in every cell the work function is under 2 eV, so the species probably draws too many electrons.", "r²SCAN": -0.8, "RPBE": -0.96, "PBEsol": -0.9}, {"member": "bare CoSi₂(111), ending in a Si–Co–Si trilayer", "note": "1s of C in EtOH, bonded to 3 H and C; counted from free EtOH's C bonded to 3 H and C; its own record has a doubt; its sort is unchecked against measurements. With a hole in every cell the work function is under 2 eV, so the species probably draws too many electrons.", "r²SCAN": 0.11, "RPBE": -0.03, "PBEsol": -0.04}, {"member": "bare NiSi(010), in the setting Pnma, whose b is the shortest axis", "note": "1s of C in EtOH, bonded to 3 H and C; counted from free EtOH's C bonded to 3 H and C; its own record has a doubt; its sort is unchecked against measurements. With a hole in every cell the work function is under 2 eV, so the species probably draws too many electrons.", "r²SCAN": -0.39, "RPBE": -0.52, "PBEsol": -0.5}, {"member": "bare NiAl(110)", "note": "1s of C in EtOH, bonded to 3 H and C; counted from free EtOH's C bonded to 3 H and C; its own record has a doubt; its sort is unchecked against measurements. With a hole in every cell the work function is under 2 eV, so the species probably draws too many electrons.", "r²SCAN": -0.3, "RPBE": -0.47, "PBEsol": -0.42}], "agreement": {"margin": 0.1, "all methods": {"on_each_member's_sign": {"agree": 3, "disagree": 0, "too_close_to_tell": 1}, "on_each_pair's_order": {"agree": 5, "disagree": 0, "too_close_to_tell": 1}}, "RPBE against r²SCAN": {"on_each_member's_sign": {"agree": 3, "disagree": 0, "too_close_to_tell": 1}, "on_each_pair's_order": {"agree": 5, "disagree": 0, "too_close_to_tell": 1}, "mean_difference": -0.15, "mean_absolute_difference_as_percent_of_the_mean_size": 37.5, "mean_absolute_difference_in_changes_between_members_as_percent_of_their_mean_size": 5.0}, "PBEsol against r²SCAN": {"on_each_member's_sign": {"agree": 3, "disagree": 0, "too_close_to_tell": 1}, "on_each_pair's_order": {"agree": 5, "disagree": 0, "too_close_to_tell": 1}, "mean_difference": -0.12, "mean_absolute_difference_as_percent_of_the_mean_size": 30.0, "mean_absolute_difference_in_changes_between_members_as_percent_of_their_mean_size": 5.7}}}, {"quantity": "shift from the substrate's own line, of a surface atom that the species has changed, in eV", "methods_and_checks": ["Plane-wave PAW DFT in VASP 6.6.1, as the difference of total energies with and without a core hole, corrected on a surface for the hole's periodic images. Each functional takes the same structure, which r²SCAN+rVV10 in our DFT code relaxed, mostly from a learned potential's proposal. Each element's binding energies are tied to one measured line, so the functionals' agreement on their size shows little, and it's their changes between members that test them. The runs have a frozen core, and on our test molecules r²SCAN's 2p shifts of Al, Si, P and S were on average 6 to 7% larger than all-electron PySCF's, by up to 0.6 eV, and some metals' were off by as large a share or more. A small shift whose initial- and final-state parts nearly cancel can be off by a larger one. A member with unlike atoms of an element gives the sort that its note names. Unless the quantity names an element, that atom can be of another element from one member to the next, as the one that binds comes first. Outside metals each face has its own zero, its vacuum level, so a change of binding energy between faces includes that of their potentials, and spectra wouldn't show it as it stands. Members can differ in their site and coverage, and their own records have the known errors."], "members": [{"member": "bare C54-TiSi₂(001)", "note": "2p3/2 of surface Ti bonded to 8 Si, and to O of the species; its sort is unchecked against measurements", "r²SCAN": 0.72, "RPBE": 0.66, "PBEsol": 0.67}, {"member": "bare CoSi₂(111), ending in a Si–Co–Si trilayer", "note": "2p3/2 of surface Si bonded to 3 Co and 3 Si, and to O of the species; its sort is unchecked against measurements", "r²SCAN": 0.27, "RPBE": 0.23, "PBEsol": 0.23}, {"member": "bare NiSi(010), in the setting Pnma, whose b is the shortest axis", "note": "2p3/2 of surface Si bonded to 4 Ni and Si, and to O of the species; its sort is unchecked against measurements", "r²SCAN": 0.46, "RPBE": 0.41, "PBEsol": 0.41}, {"member": "bare NiAl(110)", "note": "2p3/2 of surface Al bonded to 6 Ni and 2 Al, and to O of the species; its sort is unchecked against measurements", "r²SCAN": 0.44, "RPBE": 0.43, "PBEsol": 0.43}], "agreement": {"margin": 0.1, "all methods": {"on_each_member's_sign": {"agree": 4, "disagree": 0}, "on_each_pair's_order": {"agree": 5, "disagree": 0, "too_close_to_tell": 1}}, "RPBE against r²SCAN": {"on_each_member's_sign": {"agree": 4, "disagree": 0}, "on_each_pair's_order": {"agree": 5, "disagree": 0, "too_close_to_tell": 1}, "mean_difference": -0.04, "mean_absolute_difference_as_percent_of_the_mean_size": 8.5, "mean_absolute_difference_in_changes_between_members_as_percent_of_their_mean_size": 11.7}, "PBEsol against r²SCAN": {"on_each_member's_sign": {"agree": 4, "disagree": 0}, "on_each_pair's_order": {"agree": 5, "disagree": 0, "too_close_to_tell": 1}, "mean_difference": -0.0375, "mean_absolute_difference_as_percent_of_the_mean_size": 7.9, "mean_absolute_difference_in_changes_between_members_as_percent_of_their_mean_size": 9.5}}}]}